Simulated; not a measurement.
{"formula": "RuAl", "space_group": "Pm-3m", "property": "dilute substitutional solute", "of": {"solute": "Nb"}, "method": {"name": "r²SCAN supercell, relaxed in a fixed cell and corrected for its strain", "program": "dft", "known_error": "In pure non-magnetic metals, plain r²SCAN missed 22 measured heats of solution by 0.13 eV on average and up to 0.5, 32 changes of volume by 0.6 Å³ and up to 3.8, with transition metals' the worst, and 18 bindings with a vacancy by 0.07 eV and up to 0.2, and all three heats at saturation were 0.3 to 0.7 eV too high; no compound was checked."}, "notes": ["One atom of Nb took the place of one of Al or Ru in a supercell of 64 atoms that repeats every 10.3 Å, and the atoms were relaxed in the fixed cell. Each of two unlike sites was calculated.", "No site between the atoms was calculated. Each relaxation kept its starting symmetry, so a lower form with less would have been missed. Zero-point motion and the entropy of vibrations are left out.", "In a compound the vacancy that binds most strongly may be a rare one, and the commonest may bind much less, or be repelled."], "values": {"replaces": "Al", "heat_of_solution_from_its_element_eV": -1.65, "chemical_potential_of_the_replaced_atom_for_that_heat_from_its_element_eV": -1.42, "heat_of_solution_at_saturation_eV": 0.03, "change_of_volume_Å3_per_solute_atom": 5.4, "strongest_binding_with_a_neighbouring_vacancy_eV": -0.12, "that_vacancy_is_of": "Ru"}, "structure": {"cell": {"a": 2.982}, "sites": [["Ru", "1a", 0, 0, 0], ["Al", "1b", 0.5, 0.5, 0.5]], "relaxed_in": "r²SCAN", "starting_structure": "a measured one from the Crystallography Open Database"}, "ground_state": {"method": "r²SCAN", "program": "dft", "energy_above_hull_meV_per_atom": 0, "magnetic_order": "none"}, "notes_on_the_results": {"notes": ["Its heat of solution on Al is −1.65 eV, counted from bcc Nb (space group Im-3m), so dissolving it gives off heat. That is for the growth of the host that favours the solute most, with a chemical potential, counted from the element at 0 K, of −1.42 eV for Al, in equilibrium with elemental Ru. It would be 0.36 eV on Ru, in the growth that favours each. At saturation the heat on Al is 0.03 eV, with chemical potentials, counted from the elements at 0 K, of −1.24 eV for Nb and −0.98 eV for Al, in equilibrium with solid NbRu₆Al₅ from Alexandria. The higher that is, the less dissolves.", "Relaxing moves the nearest atoms: 8 Ru by 0.03 Å outwards on average; 6 Al by 0.01 Å outwards on average. By the cell's stress and the host's bulk modulus, each atom of Nb would swell the crystal by 5.4 Å³, or 41% of a mean atom's volume. For the fixed cell's strain, 0.02 eV has been taken off its energy there. The Nb has next to no moment.", "Its binding energy with a vacancy of Ru at 2.58 Å is −0.12 eV, so they repel. There the Nb moves 0.06 Å towards the empty site. With other neighbours it is −0.15 eV for Al at 2.98 Å. Each is counted from the solute and the vacancy in cells of their own, with every cell corrected for its strain."]}, "run_times": {"this_property": ["Choice of a supercell: 3 s on 16 vCPUs (AMD EPYC).", "r²SCAN single point, 3 runs (2 atoms, 6,912 k-points): 5 to 6 s each on 4 vCPUs (AMD EPYC), summing to 16 s.", "r²SCAN single point, 12 runs: from 21 s (64 atoms, 3×3×3 k-mesh, spin-polarised) to 4.0 min (63 atoms, 6×6×6 k-mesh, spin-polarised) on 16 vCPUs, summing to 12 min.", "r²SCAN relaxation in a fixed cell, 14 runs (3×3×3 k-mesh): from 12 s (64 atoms, 4 steps) to 90 s (63 atoms, spin-polarised, 5 steps) on 16 vCPUs, summing to 6.4 min.", "Together these used 5.1 vCPU-hours.", "Its runs, timed or not, include those on the perfect crystal, but not any shared ones behind its elements' energies and its competing phases."]}}